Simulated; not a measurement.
{"formula": "La2Rh3In5", "space_group": "Cmc2_1", "property": "plasma frequency and Fermi velocity", "method": {"name": "r²SCAN", "program": "The DFT code and BoltzTraP2 26.3.1", "known_error": "In our tests on 28 metals, its plasma frequencies missed the measured ones by 13% in the median and were mostly too high, most of all in the magnets Fe and FeSn, at 1.7 and 2.6 times the measured."}, "notes": ["BoltzTraP2 interpolated the bands from 600 irreducible k-points. The sums over the Fermi surface are at 300 K, without spin–orbit coupling. The plasma frequency is Drude's, unscreened. All electrons are taken to have one mean free path λ, which isn't calculated. Correlations that make electrons heavier are left out."], "values": {"plasma_frequency_eV": 2.81, "rms_fermi_velocity_1e5_m_per_s": 3.4, "resistivity_times_mean_free_path_1e-16_ohm_m2": 22.9, "lowest_plasma_frequency_eV": 1.55, "highest_plasma_frequency_eV": 4.07, "resistivity_times_mean_free_path_along_best_axis_1e-16_ohm_m2": 11.6, "resistivity_times_mean_free_path_along_worst_axis_1e-16_ohm_m2": 62.7}, "structure": {"cell": {"a": 4.527, "b": 26.593, "c": 7.4}, "sites": [["La", "4a", 0, 0.0294, 0], ["La", "4a", 0, 0.3251, 0.1011], ["Rh", "4a", 0, 0.1077, 0.7742], ["Rh", "4a", 0, 0.2683, 0.6127], ["Rh", "4a", 0, 0.4531, 0.7884], ["In", "4a", 0, 0.0974, 0.3939], ["In", "4a", 0, 0.2059, 0.9109], ["In", "4a", 0, 0.2105, 0.3068], ["In", "4a", 0, 0.3703, 0.5534], ["In", "4a", 0, 0.4482, 0.1687]], "relaxed_in": "r²SCAN", "starting_structure": "a calculated one from the Alexandria database"}, "ground_state": {"method": "r²SCAN", "program": "dft", "energy_above_hull_meV_per_atom": 40, "magnetic_order": "none"}, "notes_on_the_results": {"notes": ["The plasma frequency is 4.07 eV along a, 2.15 along c and 1.55 along b, with a root mean square of 2.81. On their own k-mesh, these sums have 0.58 states per eV and atom at the Fermi level.", "The resistivity times λ is 11.6 × 10⁻¹⁶ Ω m² along a, 34.7 along c and 62.7 along b, with a harmonic mean of 22.9."]}, "run_times": {"this_property": ["r²SCAN single point with band energies, 7 runs (20 atoms, 120 k-points): from 72 s (bands at 96 k-points) to 5.3 min (bands at 600 k-points) on 16 vCPUs (Intel Xeon), summing to 23 min.", "BoltzTraP2, band interpolation and Boltzmann transport, 4 runs (20 atoms, 14 bands): from 3 s (43 irreducible k-points) to 6 s (600 irreducible k-points) on 4 vCPUs (AMD EPYC), summing to 15 s.", "Together these used 6.3 vCPU-hours."]}}